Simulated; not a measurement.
{"formula": "MnTeSe4", "space_group": "C2/m", "property": "phonon spectrum", "method": {"name": "harmonic phonons by finite displacements in r²SCAN+rVV10", "program": "The DFT code for the forces and phonopy 4.13 for the interpolation, with our own scripts for the force constants and sums", "known_error": "In our tests on crystals that r²SCAN makes magnetic metals, the highest optical frequency at Γ, without any longitudinal shift, was typically 4% from the measured one and at worst 19% (12 crystals), but it gave a stable ferromagnet (hcp Co) a large imaginary mode in two programs."}, "notes": ["The force constants are from frozen waves at 6 distinct wavevectors, on a superlattice that is at least 7 Å across. The softest waves were calculated again with more k-points.", "The electrons are smeared by 0.15 eV, which weakens any anomaly that comes from the Fermi surface.", "The sums over the modes are given whether or not the crystal survives to each temperature, and leave out anharmonicity, thermal expansion, the electrons' part and the spins' part.", "The k-points can move a metal's low modes far: in our tests a denser mesh raised one by half in one metal, and made a large imaginary one real in another.", "An instability that the Fermi surface causes between the calculated wavevectors could be missed, as could a weak one to a uniform strain.", "The Debye temperature is that of a Debye spectrum with the same mean frequency, and can lie far from the usual one, which rests on the sound waves.", "The dispersion's lines are in the reciprocal axes of the conventional cell, and run from Γ up to the wave that doubles the primitive cell. A point with * is interpolated, which is least sure for the lowest branches, and can make a real mode imaginary. On a superlattice under 10 Å across, a low mode with * can be off by half or more, as one was in our test of HfVGe.", "Wavevectors q are in the reciprocal axes of the conventional cell.", "The values leave out spin–orbit coupling.", "The remaining notes are on the crystal's structure and ground state.", "Without a U, r²SCAN+rVV10 can turn an insulating sulfide or selenide with moments into a metal, as r²SCAN did GaV₄S₈ in our tests, though most such metals had no gap in HSE06 either.", "r²SCAN+rVV10 can give a metal moments that are too large, or that the real one lacks, and can choose the wrong order."], "caution": "Some of these results are doubtful; see the notes after them.", "values": {"has_imaginary_modes": false, "highest_frequency_cm-1": 262, "optical_frequencies_at_gamma_cm-1": [65, 73, 104, 110, 116, 119, 148, 148, 148, 156, 175, 179, 198, 248, 262], "frequencies_at_zone_boundary_cm-1": {"q = (1, 0, 1/2)": [14, 40, 52, 54, 89, 89, 91, 106, 115, 129, 150, 166, 171, 175, 199, 212, 245, 254], "q = (1, 0, 0)": [24, 25, 39, 72, 79, 112, 113, 124, 126, 142, 144, 147, 155, 171, 187, 200, 249, 260], "q = (0, 0, 1/2)": [44, 49, 57, 59, 86, 92, 108, 111, 123, 124, 145, 164, 171, 172, 200, 220, 245, 254], "q = (1/2, 1/2, 1/2)": [50, 70, 82, 84, 110, 112, 119, 121, 126, 132, 140, 145, 153, 168, 168, 203, 242, 250], "q = (1/2, 1/2, 0)": [53, 72, 80, 100, 109, 111, 115, 115, 117, 130, 153, 158, 162, 162, 191, 202, 235, 241]}, "dispersion_cm-1": {"(ζ, 0, 0)": {"ζ = 0": [0, 0, 0, 65, 73, 104, 110, 116, 119, 148, 148, 148, 156, 175, 179, 198, 248, 262], "ζ = 1/4*": [10, 10, 15, 66, 74, 107, 110, 116, 120, 147, 147, 148, 156, 175, 180, 199, 248, 262], "ζ = 1/2*": [17, 18, 28, 69, 76, 111, 114, 114, 122, 146, 146, 148, 155, 173, 183, 199, 248, 261], "ζ = 3/4*": [22, 23, 36, 71, 78, 111, 113, 122, 123, 144, 144, 148, 155, 172, 186, 200, 249, 260], "ζ = 1": [24, 25, 39, 72, 79, 112, 113, 124, 126, 142, 144, 147, 155, 171, 187, 200, 249, 260]}, "(0, ζ, 0)": {"ζ = 0": [0, 0, 0, 65, 73, 104, 110, 116, 119, 148, 148, 148, 156, 175, 179, 198, 248, 262], "ζ = 1/4*": [31, 42, 75, 78, 106, 110, 115, 120, 122, 132, 141, 154, 159, 173, 174, 219, 230, 247], "ζ = 1/2*": [54, 72, 81, 100, 109, 112, 114, 115, 116, 129, 155, 156, 161, 164, 191, 202, 235, 241], "ζ = 3/4*": [47, 50, 73, 82, 106, 112, 119, 121, 129, 131, 148, 153, 158, 171, 177, 218, 230, 245], "ζ = 1": [24, 25, 39, 72, 79, 112, 113, 124, 126, 142, 144, 147, 155, 171, 187, 200, 249, 260]}, "(0, 0, ζ)": {"ζ = 0": [0, 0, 0, 65, 73, 104, 110, 116, 119, 148, 148, 148, 156, 175, 179, 198, 248, 262], "ζ = 1/8*": [11, 19, 27, 64, 72, 104, 113, 113, 118, 140, 147, 155, 159, 173, 186, 199, 249, 261], "ζ = 1/4*": [23, 36, 52, 61, 70, 105, 106, 116, 117, 132, 147, 158, 167, 172, 199, 199, 249, 257], "ζ = 3/8*": [35, 49, 55, 65, 73, 99, 107, 113, 122, 126, 146, 161, 170, 173, 200, 213, 247, 255], "ζ = 1/2": [44, 49, 57, 59, 86, 92, 108, 111, 123, 124, 145, 164, 171, 172, 200, 220, 245, 254]}}, "density_of_states": {"bin_width_cm-1": 20, "percent_of_modes": [1, 3, 7, 9, 6, 18, 12, 12, 12, 3, 5, 4, 7, 0]}, "mean_frequency_cm-1": 136, "mean_frequency_by_element_cm-1": {"Mn": 198, "Te": 116, "Se": 125}, "debye_temperature_of_the_mean_frequency_K": 260, "widest_gap_cm-1": 0, "zero_point_energy_meV_per_atom": 25.2, "vibrational_free_energy_meV_per_atom": {"50 K": 24, "100 K": 19, "200 K": -5, "298 K": -40, "600 K": -191, "1000 K": -452}, "vibrational_entropy_J_per_K_mol_atoms": {"50 K": 5.4, "100 K": 15.1, "200 K": 29.5, "298 K": 38.9, "600 K": 55.9, "1000 K": 68.6}, "isochoric_heat_capacity_J_per_K_mol_atoms": {"50 K": 9.6, "100 K": 18.1, "200 K": 22.8, "298 K": 23.9, "600 K": 24.7, "1000 K": 24.8}, "isochoric_specific_heat_at_298_K_J_per_g_K": 0.288, "mean_on_site_force_constant_N_per_m": {"Mn": 140, "Te": 126, "Se": 82}, "rms_displacement_along_one_axis_at_298_K_Å": {"Mn": 0.108, "Te": 0.115, "Se": 0.117}, "rms_displacement_along_one_axis_at_0_K_Å": {"Mn": 0.045, "Te": 0.04, "Se": 0.046}, "rms_displacement_by_axis_at_298_K_Å": {"Mn": {"a": 0.12, "b": 0.093, "c": 0.094}, "Te": {"a": 0.134, "b": 0.088, "c": 0.099}, "Se": {"a": 0.123, "b": 0.104, "c": 0.117}}}, "structure": {"cell": {"a": 13.494, "b": 3.736, "c": 6.57, "beta": 118.49}, "sites": [["Mn", "2a", 0, 0, 0], ["Te", "2d", 0, 0.5, 0.5], ["Se", "4i", 0.1319, 0, 0.8286], ["Se", "4i", 0.377, 0, 0.7373]], "relaxed_in": "r²SCAN+rVV10", "starting_structure": "a calculated one from the Alexandria database"}, "ground_state": {"method": "r²SCAN+rVV10", "program": "dft", "energy_above_hull_meV_per_atom": 50, "magnetic_order": "ferromagnetic"}, "notes_on_the_results": {"notes": ["The zone's boundary is listed only where a wave doubles the cell. The softest mode there has 61% of its kinetic energy on Se and 39% on Te.", "The spectrum has no gap wider than 6 cm⁻¹.", "The displacements are rough, since they rest on long waves that slide layers, chains or molecules past one another.", "The forces are those of its calculated ferromagnetic order at 0 K."]}, "run_times": {"this_property": ["r²SCAN+rVV10 single point, 73 runs (spin-polarised): from 41 s (6 atoms, 672 k-points) to 3.2 min (12 atoms, 660 k-points) on 16 vCPUs (AMD EPYC), summing to 1.8 h.", "phonopy, phonon spectrum and thermal properties from given force constants (6 atoms): 2 s on 4 vCPUs (AMD EPYC).", "phonopy, phonon density of states from given force constants (6 atoms): 2 s on 4 vCPUs (AMD EPYC).", "phonopy, phonon dispersion from given force constants (6 atoms): 2 s on 4 vCPUs (AMD EPYC).", "Together these used 29 vCPU-hours."]}}